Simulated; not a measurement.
{"title": "First ligand exchange, on hydroxylated rutile SnO₂(110), with 4.7 terminal OH and 4.7 bridging OH per nm²: Sn(NEtMe)₄ binds at O–H and loses NEtMe as HNEtMe", "sort": "first ligand exchange", "process": "Steps of this sort occur in a precursor's half-cycle of atomic layer deposition. These molecules and this surface are one of many combinations that were calculated for comparison, and need not be a working process.", "equation": "O–H* + Sn(NEtMe)₄ → O–Sn(NEtMe)₃* + HNEtMe", "notation": "A star marks what is bound to the surface. NEtMe is ethylmethylamido.", "surface": "hydroxylated rutile SnO₂(110), with 4.7 terminal OH and 4.7 bridging OH per nm²", "molecules": ["Sn(NEtMe)₄, tetrakis(ethylmethylamido)tin", "HNEtMe, ethylmethylamine"], "series": [{"series": "on several surfaces: Sn(NEtMe)₄ binds at X–H and loses NEtMe as HNEtMe", "what_changes": "the surface", "here": "hydroxylated rutile SnO₂(110), with 4.7 terminal OH and 4.7 bridging OH per nm²"}, {"series": "on hydroxylated rutile SnO₂(110), with 4.7 terminal OH and 4.7 bridging OH per nm²: SnL₄ binds at O–H and loses L as HL", "what_changes": "the ligand L", "here": "NEtMe"}], "method": {"slab": "The slab was cut from the bulk crystal, with 4 trilayers, of which the lowest 2 are held. Water was split on it, at places that were sought with the learned potential PET-MAD and ranked in r²SCAN+rVV10. Its back has the same ending, which is held too. The cell has r²SCAN+rVV10's own lattice constants. Binding on this face changes with the number of layers. On the bare slab, split water is bound about 0.1 eV (6%) more weakly than with five or six. For this record DFT relaxed all but the 90 held atoms of the slab's 180 (Sn₄₈H₂₄O₁₀₈), in a periodic cell of 11.71 by 11.71 Å at 70° (1.29 nm²) that is 35 Å high.", "dft": "Plane-wave PAW DFT in our DFT code, with a cutoff of 540 eV (around which the plane waves fade out), the Γ point alone, Gaussian smearing of 0.01 eV and a dipole correction. Each gas is one molecule in a box, at the same cutoff. Structures were converged on r²SCAN+rVV10's own forces, to 0.03 eV/Å unless a doubt says otherwise, by our optimiser, in which a learned potential only chooses the next point. Each energy is then a single point with a search for lower electronic states, magnetic ones included. The values in HSE06-D3(BJ), rev-vdW-DF2 and RPBE are such single points on r²SCAN+rVV10's structures, and not those methods' own minima or saddles. RPBE has no dispersion term, so can put a state that dispersion binds, as it does a large adsorbed molecule, far too high.", "search": "Paths were searched with the potential PET-MAD (PET-MAD-S 1.6, learned from r²SCAN without spin), with D3(BJ) added. From 28 choices of reacting atoms it relaxed 224 poses with the bonds half made, tried to climb from 32 of them to saddles, and drove the bonds from 20 other starts, and found 26 paths, repeats included. The choices were of these sorts: at an OH bonded to one Sn, with that group's own hydrogen; at an OH bonded to two Sn, with that group's own hydrogen; at an OH bonded to two Sn, with the proton of a neighbour, an OH bonded to one Sn; at an OH bonded to one Sn, with the proton of a neighbour, an OH bonded to one Sn; at an OH bonded to one Sn, with the proton of a neighbour, an OH bonded to two Sn; at an OH bonded to two Sn, with the proton of a neighbour, an OH bonded to two Sn; at an OH bonded to two Sn, with that group's own hydrogen, from a start that also touches an OH bonded to one Sn; at an OH bonded to one Sn, with that group's own hydrogen, from a start that also touches an OH bonded to two Sn; and 3 more. A second learned potential made 183 further searches for saddles and relaxed 200 poses of the adsorbed gas. The path that is given began as the second potential's proposal. 2 of the lowest paths were then tried in DFT. Each saddle has a negative curvature in DFT, and was followed down on both sides. A lower path, or another reaction altogether, may exist. Any barrier between the gas and the path's start wasn't searched for in DFT.", "zero_point_terms": "They are harmonic, from the vibrations of 17 atoms at and around the reacting bonds, with all the others held. Each is for r²SCAN+rVV10's own states, and needn't suit a method whose value is between others. None is given for a value whose free molecule isn't wholly among those atoms.", "warnings": "The optimiser's points go through the program's interface for dynamics, which can warn of a trajectory's energy whenever the search jumps to an unrelated structure. A real change of electronic state at a given structure shows against its single point, and is then listed as a doubt."}, "known_errors": ["This sort of step missed our check against measurements. Against 4 measured apparent activation energies, of silanes with silica's OH and of water with Al–CH₃, with zero-point terms added, r²SCAN+rVV10 was off by 0.27 eV on average (31% of their mean size), and too low in 2. On the same structures the error was 0.26 eV (30%) in HSE06-D3(BJ), 0.28 eV (33%) in rev-vdW-DF2, 0.48 eV (56%) in RPBE. Of 5 differences over 0.3 eV between those cases, r²SCAN+rVV10 had the right sign in 3, and was off by 0.45 eV (55%) on average. One reference was measured in supercritical CO₂, and one is our slope through two measured rates. No barrier of a metal precursor, or on a nitride, was checked. As a rough test of energies, one molecule's ligand exchanges in r²SCAN+rVV10 released this share of a whole cycle's measured heat, which includes the film's condensation: 72% for Al₂O₃.", "In 97 random steps of this kind, searched with one potential, a second search with twice the tries found a path more than 0.1 eV lower, or one with no barrier, in 16, where barriers averaged 0.9 eV. Three slower ones hadn't ended, and neither search can find a mechanism that wasn't among its routes.", "On our structures, mostly of non-metals, VASP's single points repeated 133 of r²SCAN+rVV10's barriers to 0.008 eV on average (1% of their mean size), and 159 reaction energies to 0.012 eV (1%). A finer k-mesh moved such values by under 0.01 eV on average (under 1%), and by 0.17 eV at most.", "Energies are electronic ones, extrapolated to no smearing, with no zero-point, thermal or entropy terms and no spin–orbit coupling. They hold for this slab and coverage, and the slab's size wasn't varied for this case."], "doubts": ["Some of these results are doubtful; see the notes after them."], "reacting_bonds": {"site_and_mechanism": "at an OH bonded to one Sn, with that group's own hydrogen", "bonds_to_form": ["H175–N184", "Sn181–O174"], "bonds_to_break": ["O174–H175"], "bonds_free_to_break_or_stay": ["Sn181–N184"]}, "outcome": "One saddle was found on the path. The path's largest rise is from the path's end to the products apart.", "values": [{"quantity": "barrier", "definition": "The energy of the saddle less that of the path's start.", "eV": {"r²SCAN+rVV10": 0.0, "HSE06-D3(BJ)": 0.02, "rev-vdW-DF2": 0.01, "RPBE": 0.06}, "agreement": "The slab's 3 methods with dispersion span 0.02 eV.", "zero_point_term_to_add_eV": {"r²SCAN+rVV10": -0.04}}, {"quantity": "saddle's energy from the gas", "definition": "The energy of the saddle less that of the reactants apart. It's negative where the saddle lies below the gas's level.", "eV": {"r²SCAN+rVV10": -1.07, "HSE06-D3(BJ)": -1.12, "rev-vdW-DF2": -0.96, "RPBE": 0.82}, "agreement": "The slab's 3 methods with dispersion agree on the sign, and span 0.16 eV, or 15% of r²SCAN+rVV10's value. RPBE, without dispersion, has the opposite sign to r²SCAN+rVV10."}, {"quantity": "reverse barrier", "definition": "The energy of the saddle less that of the path's end.", "eV": {"r²SCAN+rVV10": 0.92, "HSE06-D3(BJ)": 0.85, "rev-vdW-DF2": 0.8, "RPBE": 0.38}, "agreement": "The slab's 3 methods with dispersion span 0.12 eV, or 13% of r²SCAN+rVV10's value.", "zero_point_term_to_add_eV": {"r²SCAN+rVV10": -0.15}}, {"quantity": "largest rise", "definition": "Each method's own largest rise from one state to a later one, between the reactants and the products, among the states that it calculated. In r²SCAN+rVV10 it's from the path's end to the products apart.", "eV": {"r²SCAN+rVV10": 1.01, "HSE06-D3(BJ)": 0.89, "rev-vdW-DF2": 0.87, "RPBE": 0.82}, "agreement": "The slab's 3 methods with dispersion span 0.14 eV, or 14% of r²SCAN+rVV10's value."}, {"quantity": "adsorption energy", "definition": "The energy of the path's start less that of the reactants apart. It's negative where the gas binds. The value includes a change of the surface's own, in which O161–H167 parted. Only places near the reacting sites were searched.", "eV": {"r²SCAN+rVV10": -1.07, "HSE06-D3(BJ)": -1.13, "rev-vdW-DF2": -0.98, "RPBE": 0.76}, "agreement": "The slab's 3 methods with dispersion agree on the sign, and span 0.15 eV, or 14% of r²SCAN+rVV10's value. RPBE, without dispersion, has the opposite sign to r²SCAN+rVV10."}, {"quantity": "reaction energy", "definition": "The energy of the products apart less that of the reactants apart. It's negative where the step releases energy. The surface after was relaxed from this path's end, and may not be in its lowest form.", "eV": {"r²SCAN+rVV10": -0.98, "HSE06-D3(BJ)": -1.08, "rev-vdW-DF2": -0.89, "RPBE": 0.19}, "agreement": "The slab's 3 methods with dispersion agree on the sign, and span 0.19 eV, or 19% of r²SCAN+rVV10's value. RPBE, without dispersion, has the opposite sign to r²SCAN+rVV10."}, {"quantity": "reaction energy to the lowest product found", "definition": "The same equation's energy, to the lowest product of a separate search over sites and conformers, which a learned potential proposed and DFT relaxed. No path to that product was calculated. This case's series take this value. Its route or site, before it relaxed: at an OH bonded to one Sn, with that group's own hydrogen, from a start that also touches an OH bonded to one Sn. In it O169 is bonded to H176 and Sn139; O171 is bonded to Sn181 and Sn140; Sn181 is bonded to O171, N208, N184 and N220.", "eV": {"r²SCAN+rVV10": -1.25, "HSE06-D3(BJ)": -1.4, "rev-vdW-DF2": -1.05, "RPBE": 0.17}, "agreement": "The slab's 3 methods with dispersion agree on the sign, and span 0.35 eV, or 28% of r²SCAN+rVV10's value. RPBE, without dispersion, has the opposite sign to r²SCAN+rVV10."}, {"quantity": "reaction energy before anything leaves", "definition": "The energy of the path's end less that of the reactants apart.", "eV": {"r²SCAN+rVV10": -1.99, "HSE06-D3(BJ)": -1.97, "rev-vdW-DF2": -1.77, "RPBE": 0.43}, "agreement": "The slab's 3 methods with dispersion agree on the sign, and span 0.22 eV, or 11% of r²SCAN+rVV10's value. RPBE, without dispersion, has the opposite sign to r²SCAN+rVV10."}, {"quantity": "desorption energy of what leaves", "definition": "The energy of the products apart less that of the path's end. It includes the surface's relaxation afterwards, and no barrier to it was searched for.", "eV": {"r²SCAN+rVV10": 1.01, "HSE06-D3(BJ)": 0.89, "rev-vdW-DF2": 0.87, "RPBE": -0.25}, "agreement": "The slab's 3 methods with dispersion agree on the sign, and span 0.14 eV, or 14% of r²SCAN+rVV10's value. RPBE, without dispersion, has the opposite sign to r²SCAN+rVV10."}], "rate_constants": {"about": "log₁₀ of rates in s⁻¹ over one saddle at one site, by harmonic transition-state theory. Each takes its method's energies, and r²SCAN+rVV10's quantum vibrations of the atoms that the zero-point terms cover, with those under 50 cm⁻¹ raised to that. The spread is that of the methods with dispersion. It isn't the whole error, since tunnelling, other paths, anharmonic motion and the other atoms' entropy are left out. None is given where a barrier is too low for the theory, or from a molecule that the method binds by under 3kT. They haven't been checked against measurements, and aren't rates of growth or etching.", "tables": [{"of": "Backwards from the path's end over the saddle. The molecule can desorb instead, so this doesn't rank gases by how readily they react.", "rates": [{"celsius": 100, "log10_per_second": {"r²SCAN+rVV10": 2.2, "HSE06-D3(BJ)": 3.2, "rev-vdW-DF2": 3.9, "RPBE": null}, "spread_in_decades": 1.7}, {"celsius": 200, "log10_per_second": {"r²SCAN+rVV10": 4.5, "HSE06-D3(BJ)": 5.2, "rev-vdW-DF2": 5.8, "RPBE": null}, "spread_in_decades": 1.3}, {"celsius": 300, "log10_per_second": {"r²SCAN+rVV10": 6.0, "HSE06-D3(BJ)": 6.6, "rev-vdW-DF2": 7.0, "RPBE": null}, "spread_in_decades": 1.0}, {"celsius": 400, "log10_per_second": {"r²SCAN+rVV10": 7.0, "HSE06-D3(BJ)": 7.5, "rev-vdW-DF2": 7.9, "RPBE": null}, "spread_in_decades": 0.9}]}]}, "notes": ["In the potential, 1 of the 26 paths that were found reached the product with no saddle.", "DFT's first path had no barrier, and ended on the surface, before anything left, at -1.93 eV from the reactants apart in r²SCAN+rVV10. It then tried the proposed paths whose products the potential put lower. This record gives the second path. The first's last energy is -0.84 eV."], "states": {"about": "All of these are r²SCAN+rVV10's, unless a key names another method. An atom's number is its place in the cell, and a bonded neighbour is any atom within about 1.3 times the sum of the covalent radii, which at a saddle can be a mere contact. Energies count from the surface before the step, with any arriving gas far away. An imaginary wavenumber is from DFT's curvature along a direction that the optimiser's model gave, so its size is a lower limit. Stiff vibrations are the harmonic ones above 1300 cm⁻¹, of the atoms around the reacting bonds alone. A slab's gap and edges are those of the whole thin slab at its k-points, surface states and underside included, so they aren't the material's own. Where a molecule has no bound empty level, its LUMO is a state of its box. The dipole is the whole cell's, and is positive where its positive end is on top.", "in_order": [{"state": "the surface before the step", "is": "a minimum", "lengths_Å": {"O174–H175": 0.97}, "stiff_vibrations_per_cm": [3002, 3735], "bonded_neighbours_Å": {"O174": "H175 0.97, Sn144 2.02", "H175": "O174 0.97"}, "bader_charges_e": {"O174": -1.24, "H175": 0.59}, "gap_eV": {"r²SCAN+rVV10": 2.29, "HSE06-D3(BJ)": 3.39}, "band_edges_from_the_vacuum_eV": {"r²SCAN+rVV10": {"highest_filled": -7.49, "lowest_empty": -5.2}, "HSE06-D3(BJ)": {"highest_filled": -8.39, "lowest_empty": -5.0}}, "dipole_e_Å": -0.01}, {"state": "the arriving gas", "is": "a molecule of SnC₁₂H₃₂N₄", "lengths_Å": {"Sn181–N184": 2.03}, "bonded_neighbours_Å": {"Sn181": "N196 2.02, N184 2.03, N220 2.04, N208 2.06", "N184": "C185 1.45, C183 1.45, Sn181 2.03"}, "bader_charges_e": {"Sn181": 2.15, "N184": -1.25}, "homo_lumo_gap_eV": {"r²SCAN+rVV10": 4.0, "HSE06-D3(BJ)": 4.79}}, {"state": "the path's start", "is": "a minimum", "energy_eV": -1.07, "lengths_Å": {"H175–N184": 1.63, "Sn181–O174": 3.4, "O174–H175": 1.04, "Sn181–N184": 2.11}, "bonded_neighbours_Å": {"O174": "H167 1.03, H175 1.04, Sn144 2.15", "H175": "O174 1.04", "Sn181": "N196 2.02, N208 2.03, N220 2.06, N184 2.11", "N184": "C185 1.47, C183 1.49, Sn181 2.11"}, "bader_charges_e": {"O174": -1.29, "H175": 0.62, "Sn181": 2.13, "N184": -1.18, "sum over the atoms from the gas": 0.16}, "gap_eV": {"r²SCAN+rVV10": 0.63, "HSE06-D3(BJ)": 1.48}, "dipole_e_Å": 0.77, "other_bonds_since_the_reactants": "H167–O174 formed, and O161–H167 parted"}, {"state": "the saddle", "is": "a saddle", "energy_eV": -1.07, "lengths_Å": {"H175–N184": 1.45, "Sn181–O174": 3.39, "O174–H175": 1.11, "Sn181–N184": 2.12}, "angles_deg": {"O174–H175–N184": 165, "Sn181–N184–H175": 99, "H175–O174–Sn181": 47, "N184–Sn181–O174": 48}, "imaginary_wavenumber_per_cm": 136, "bonded_neighbours_Å": {"O174": "H167 1.02, H175 1.11, Sn144 2.13", "H175": "O174 1.11", "Sn181": "N196 2.01, N208 2.03, N220 2.05, N184 2.12", "N184": "C185 1.48, C183 1.49, Sn181 2.12"}, "bader_charges_e": {"O174": -1.29, "H175": 0.6, "Sn181": 2.14, "N184": -1.18}, "gap_eV": {"r²SCAN+rVV10": 0.81, "HSE06-D3(BJ)": 1.66}, "dipole_e_Å": 0.9, "other_bonds_since_the_reactants": "H167–O174 formed, and O161–H167 parted"}, {"state": "the path's end", "is": "a minimum", "energy_eV": -1.99, "lengths_Å": {"H175–N184": 1.04, "Sn181–O174": 2.27, "O174–H175": 2.56, "Sn181–N184": 2.24}, "bonded_neighbours_Å": {"O174": "H167 1.00, Sn144 2.11, Sn181 2.27", "H175": "N184 1.04", "Sn181": "N196 2.01, N220 2.07, N208 2.07, N184 2.24, O174 2.27", "N184": "H175 1.04, C185 1.48, C183 1.49, Sn181 2.24"}, "bader_charges_e": {"O174": -1.29, "H175": 0.49, "Sn181": 2.24, "N184": -1.15}, "gap_eV": {"r²SCAN+rVV10": 0.45, "HSE06-D3(BJ)": 1.29}, "dipole_e_Å": 0.73, "other_bonds_since_the_reactants": "H167–O174 formed, and O161–H167 parted"}, {"state": "the surface after the step", "is": "a minimum", "lengths_Å": {"Sn181–O174": 2.04}, "stiff_vibrations_per_cm": [1425, 2433], "bonded_neighbours_Å": {"O174": "H167 1.03, Sn181 2.04, Sn144 2.13", "Sn181": "N208 2.01, N196 2.02, N220 2.07, O174 2.04"}, "bader_charges_e": {"O174": -1.3, "Sn181": 2.16}, "gap_eV": {"r²SCAN+rVV10": 0.52, "HSE06-D3(BJ)": 1.38}, "band_edges_from_the_vacuum_eV": {"r²SCAN+rVV10": {"highest_filled": -4.73, "lowest_empty": -4.21}, "HSE06-D3(BJ)": {"highest_filled": -5.39, "lowest_empty": -4.01}}, "dipole_e_Å": 0.7, "other_bonds_since_the_reactants": "H167–O174 formed, and O161–H167 parted"}, {"state": "the leaving gas", "is": "a molecule of C₃H₉N", "lengths_Å": {"H175–N184": 1.01}, "bonded_neighbours_Å": {"H175": "N184 1.01", "N184": "H175 1.01, C185 1.45, C183 1.45"}, "bader_charges_e": {"H175": 0.33, "N184": -1.03}, "homo_lumo_gap_eV": {"r²SCAN+rVV10": 5.15, "HSE06-D3(BJ)": 5.6}}]}, "structures": {"about": "Positions in Å of the reacting groups and the atoms that hold them, with the vacuum along +z. The slab is periodic in its plane, so two bonded atoms may be printed a cell apart. The minima and saddles are r²SCAN+rVV10's.", "the path's start": "Sn144 5.90 8.31 18.50; H167 4.95 9.77 20.31; O174 5.55 8.96 20.52; H175 5.22 8.63 21.44; Sn181 6.72 9.67 23.63; C182 2.60 9.07 22.90; C183 3.85 9.13 23.75; N184 5.04 8.55 23.06; C185 5.08 7.10 23.32; H186 2.71 9.69 22.00; H187 2.37 8.05 22.58; H188 1.74 9.45 23.46; H189 3.70 8.61 24.70; H190 4.05 10.18 24.00; H191 5.88 6.62 22.75; H192 5.22 6.87 24.39; H193 4.14 6.65 22.99; C194 7.54 13.75 23.13; C195 6.92 12.67 24.00; N196 6.29 11.60 23.23; C197 5.06 12.01 22.58; H198 6.80 14.24 22.49; H199 8.31 13.33 22.47; H200 8.00 14.52 23.75; H201 7.68 12.24 24.66; H202 6.17 13.14 24.67; H203 4.31 12.38 23.31; H204 4.61 11.20 22.02; H205 5.24 12.81 21.86; C206 6.96 10.94 27.69; C207 6.23 10.23 26.56; N208 7.14 9.58 25.62; C209 7.82 8.42 26.15; H210 7.65 11.69 27.29; H211 7.53 10.24 28.31; H212 6.24 11.45 28.34; H213 5.52 9.50 26.99; H214 5.63 10.96 26.01; H215 8.37 7.91 25.35; H216 7.13 7.69 26.59; H217 8.55 8.69 26.92; C218 9.85 10.67 23.60; C219 9.70 9.27 23.05; N220 8.34 8.96 22.59; C221 8.26 7.58 22.13; H222 10.90 10.91 23.76; H223 9.33 10.77 24.56; H224 9.44 11.40 22.91; H225 10.04 8.53 23.80; H226 10.37 9.14 22.18; H227 8.31 6.83 22.94; H228 9.10 7.39 21.46; H229 7.35 7.41 21.55", "the saddle": "Sn144 5.89 8.31 18.52; H167 4.97 9.74 20.32; O174 5.55 8.92 20.52; H175 5.23 8.65 21.55; Sn181 6.78 9.65 23.60; C182 2.65 9.12 22.82; C183 3.90 9.13 23.67; N184 5.09 8.54 22.99; C185 5.11 7.08 23.23; H186 2.78 9.75 21.94; H187 2.41 8.11 22.48; H188 1.80 9.50 23.39; H189 3.74 8.58 24.61; H190 4.12 10.16 23.96; H191 5.87 6.60 22.62; H192 5.29 6.84 24.28; H193 4.15 6.66 22.93; C194 7.64 13.71 23.14; C195 6.99 12.64 24.01; N196 6.35 11.58 23.23; C197 5.13 12.02 22.58; H198 6.92 14.21 22.49; H199 8.41 13.28 22.49; H200 8.11 14.47 23.76; H201 7.75 12.20 24.66; H202 6.25 13.11 24.67; H203 4.37 12.36 23.30; H204 4.69 11.22 21.97; H205 5.32 12.84 21.89; C206 6.99 10.90 27.66; C207 6.25 10.19 26.53; N208 7.13 9.52 25.59; C209 7.80 8.34 26.12; H210 7.69 11.63 27.25; H211 7.55 10.19 28.27; H212 6.29 11.42 28.31; H213 5.52 9.48 26.96; H214 5.66 10.93 25.97; H215 8.34 7.82 25.33; H216 7.09 7.63 26.57; H217 8.53 8.60 26.89; C218 9.90 10.61 23.61; C219 9.76 9.21 23.06; N220 8.40 8.92 22.58; C221 8.30 7.53 22.13; H222 10.96 10.84 23.79; H223 9.38 10.72 24.56; H224 9.52 11.35 22.91; H225 10.07 8.47 23.82; H226 10.43 9.08 22.20; H227 8.30 6.80 22.94; H228 9.15 7.32 21.49; H229 7.41 7.39 21.52", "the path's end": "Sn144 5.89 8.32 18.56; H167 5.04 9.57 20.48; O174 5.59 8.75 20.60; H175 4.15 6.95 21.72; Sn181 5.78 8.82 22.87; C182 3.03 5.29 23.55; C183 3.87 6.54 23.72; N184 4.75 6.85 22.56; C185 5.72 5.77 22.28; H186 2.38 5.34 22.67; H187 3.63 4.39 23.47; H188 2.39 5.18 24.43; H189 4.51 6.47 24.60; H190 3.22 7.41 23.86; H191 6.34 6.05 21.44; H192 6.34 5.59 23.16; H193 5.20 4.85 22.00; C194 4.51 12.72 22.62; C195 4.43 11.50 23.54; N196 4.36 10.24 22.83; C197 3.02 9.90 22.40; H198 3.68 12.73 21.91; H199 5.44 12.71 22.04; H200 4.47 13.64 23.20; H201 5.30 11.50 24.21; H202 3.55 11.59 24.20; H203 2.34 9.76 23.26; H204 3.02 8.97 21.83; H205 2.59 10.67 21.75; C206 5.35 9.88 26.96; C207 4.90 8.95 25.83; N208 5.96 8.59 24.92; C209 6.91 7.66 25.48; H210 5.76 10.80 26.56; H211 6.11 9.40 27.58; H212 4.50 10.13 27.61; H213 4.44 8.05 26.27; H214 4.11 9.45 25.26; H215 7.62 7.32 24.72; H216 6.42 6.76 25.90; H217 7.51 8.10 26.30; C218 8.08 11.17 23.83; C219 8.63 9.81 23.46; N220 7.80 9.09 22.49; C221 8.50 7.90 22.01; H222 8.82 11.73 24.39; H223 7.20 11.06 24.46; H224 7.82 11.74 22.93; H225 8.82 9.22 24.36; H226 9.61 9.94 22.97; H227 8.70 7.16 22.80; H228 9.46 8.19 21.58; H229 7.93 7.41 21.22"}, "notes_on_the_results": {"doubts": ["By the path's start, O161–H167 parted too. The equation doesn't show that, and the energies include it.", "Another proposed path, which might be lower, came to nothing in DFT. It reacted in another way first.", "One of the potential's lowest adsorbed complexes reacted as DFT relaxed it, by this step or another, so there may be a way with no barrier, or a deeper well before the saddle.", "In the saddle the molecule comes within 2.9 Å of its periodic image, so the values are those of a crowded layer."]}, "run_times": ["search for the step's paths with the learned potential PET-MAD and D3(BJ) (229 atoms): 9,072 s on 16 vCPUs (AMD EPYC).", "first guesses at the step's saddles with the learned potential PET-MAD and D3(BJ) (229 atoms): 1,382 s on 16 vCPUs (AMD EPYC).", "searches for saddles and their ends with a learned potential, and not DFT, 3 runs (229 atoms): 25 to 398 s each on one shared H100.", "turning groups about their bonds, with no energies: 5 s on 4 vCPUs (Intel Xeon).", "relaxations with a learned potential, and not DFT, 2 runs (216 to 229 atoms): 43 to 76 s each on one shared H100.", "checks of the proposed structures with the learned potential PET-MAD and D3(BJ), 2 runs (229 atoms): 196 to 563 s each on 8 vCPUs (Intel Xeon).", "r²SCAN+rVV10 relaxation in our DFT code, with the learned potential PET-MAD choosing the steps, 21 runs (180 to 229 atoms): 64 to 1,271 s each on 16 vCPUs (AMD EPYC, Intel Xeon).", "r²SCAN+rVV10 single point in our DFT code, with a search for lower electronic states, 26 runs (180 to 229 atoms): 101 to 418 s each on 16 vCPUs (AMD EPYC, AMD EPYC 9755, Intel Xeon, Intel Xeon 6975P-C, Intel Xeon Platinum 8375C).", "r²SCAN+rVV10 relaxation of a molecule in our DFT code, with the learned potential PET-MAD choosing the steps (49 atoms): 41 s on 16 vCPUs (AMD EPYC).", "r²SCAN+rVV10 single point of a molecule in our DFT code, with a search for lower electronic states (49 atoms): 53 s on 16 vCPUs (AMD EPYC).", "r²SCAN+rVV10 search for saddles and their ends in our DFT code, with the learned potential PET-MAD choosing the steps, 2 runs (229 atoms): 3,433 to 4,361 s each on 16 vCPUs (Intel Xeon).", "search for the lowest product with the learned potential PET-MAD and D3(BJ) (229 atoms): 1,414 s on 16 vCPUs (AMD EPYC).", "relaxations with the learned potential PET-MAD and D3(BJ) (216 atoms): 534 s on 16 vCPUs (AMD EPYC).", "r²SCAN+rVV10 relaxation of a molecule in our DFT code, with the learned potential PET-MAD choosing the steps, 4 runs (13 atoms): 18 to 42 s each on 8 vCPUs (AMD EPYC, Intel Xeon).", "r²SCAN+rVV10 single point of a molecule in our DFT code, with a search for lower electronic states, 4 runs (13 atoms): 21 to 65 s each on 8 vCPUs (AMD EPYC, Intel Xeon).", "rev-vdW-DF2 single point in our DFT code, with a search for lower electronic states, 4 runs (180 to 216 atoms): 100 to 239 s each on 16 vCPUs (AMD EPYC, Intel Xeon).", "RPBE single point in our DFT code, with a search for lower electronic states, 4 runs (180 to 216 atoms): 91 to 308 s each on 16 vCPUs (AMD EPYC, Intel Xeon).", "HSE06-D3(BJ) single point in our DFT code, with a search for lower electronic states, 2 runs (216 atoms): 30 to 33 s each on one H100.", "rev-vdW-DF2 single point of a molecule in our DFT code, with a search for lower electronic states (49 atoms): 68 s on 16 vCPUs (Intel Xeon Platinum 8375C).", "RPBE single point of a molecule in our DFT code, with a search for lower electronic states (49 atoms): 28 s on 16 vCPUs (AMD EPYC 9755).", "HSE06-D3(BJ) single point of a molecule in our DFT code, with a search for lower electronic states (49 atoms): 156 s on 16 vCPUs (Intel Xeon 6975P-C).", "rev-vdW-DF2 single point of a molecule in our DFT code, with a search for lower electronic states, 2 runs (13 atoms): 27 to 39 s each on 8 vCPUs (AMD EPYC, Intel Xeon).", "RPBE single point of a molecule in our DFT code, with a search for lower electronic states, 2 runs (13 atoms): 16 to 20 s each on 8 vCPUs (AMD EPYC, Intel Xeon).", "HSE06-D3(BJ) single point of a molecule in our DFT code, with a search for lower electronic states, 2 runs (13 atoms): 33 s each on 8 vCPUs (AMD EPYC, Intel Xeon).", "HSE06-D3(BJ) single point in our DFT code, with a search for lower electronic states (180 atoms): 618 s on 16 vCPUs (AMD EPYC 9755).", "rev-vdW-DF2 single points on 2 structures in our DFT code, with a search for lower electronic states (229 atoms): 348 s on 16 vCPUs (AMD EPYC).", "RPBE single points on 2 structures in our DFT code, with a search for lower electronic states (229 atoms): 388 s on 16 vCPUs (Intel Xeon).", "HSE06-D3(BJ) single points on 2 structures in our DFT code, with a search for lower electronic states (229 atoms): 1,796 s on 16 vCPUs (AMD EPYC 9755).", "r²SCAN+rVV10 force constants by finite differences in our DFT code, 10 runs (49 to 229 atoms): 555 to 2,454 s each on 16 vCPUs (AMD EPYC, AMD EPYC 9755, Intel Xeon).", "r²SCAN+rVV10 force constants by finite differences in our DFT code, 2 runs (13 atoms): 217 to 264 s each on 8 vCPUs (AMD EPYC).", "HSE06-D3(BJ) single point in our DFT code, with a search for lower electronic states (180 atoms): 17 s on one H200.", "rev-vdW-DF2 single points on 4 structures in our DFT code, with a search for lower electronic states (229 atoms): 631 s on 16 vCPUs (AMD EPYC 9755).", "RPBE single points on 4 structures in our DFT code, with a search for lower electronic states (229 atoms): 420 s on 16 vCPUs (Intel Xeon).", "HSE06-D3(BJ) single points on 4 structures in our DFT code, with a search for lower electronic states (229 atoms): 111 s on one H100."]}